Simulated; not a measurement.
{"formula": "ZnO2", "space_group": "Pa-3", "property": "point defect", "of": {"defect": "interstitial H"}, "method": {"name": "r²SCAN supercell at one k-point, searched from several starting structures in PBEsol, corrected for its size, and set against HSE06's band edges", "program": "VASP 6.6.1, with our DFT code for the band edges and the permittivity, and pydefect 0.10.1 for the correction", "known_error": "This sort of defect wasn't checked systematically, but donors' levels deeper than 0.1 eV were 0.4 eV from measured ones on average, and anion vacancies' 0.6 eV, and localised holes were up to 0.8 eV too deep; formation energies were 0.5 eV off for Schottky and Frenkel pairs, nearly all in halides, and a like calculation of neutral oxygen vacancies was 0.8 eV off."}, "notes": ["Charges from +1 to −1 were calculated, in a supercell of 96 atoms whose images lie 9.7 Å apart. There, at one mean-value k-point, away from Γ, VASP relaxed ten defect structures with PBEsol, and then, with r²SCAN, the best at each charge that the defect held. A relaxation stops, often at its first step in the second functional, once it is predicted to gain under 4 meV more in the first or 8 meV in the second, and that gain is counted. One that runs out of steps may have up to 50 meV left. The size correction (after Kumagai and Oba) uses a static permittivity of 9.9.", "The remaining notes are on the crystal's structure and ground state.", "The gap in r²SCAN is typically 20 to 30% too narrow, by our tests."], "caution": "Some of these results are doubtful; see the notes after them.", "structure": {"cell": {"a": 4.873}, "sites": [["Zn", "4a", 0, 0, 0], ["O", "8c", 0.4122, 0.4122, 0.4122]], "relaxed_in": "r²SCAN", "starting_structure": "a calculated one from the Materials Project"}, "values": {"host_band_gap_eV": 4.47, "stable_charges": [1, 0, -1], "transition_levels": [{"charges": "+1/0", "above_valence_band_eV": null, "below_conduction_band_eV": null}, {"charges": "0/-1", "above_valence_band_eV": 1.13, "below_conduction_band_eV": 3.34, "kind": "hole localised at the defect"}], "formation_energy_with_fermi_level_at_valence_band_top_eV": {"+1": 1.27, "0": 1.43, "-1": 2.56}, "formation_energy_with_fermi_level_in_mid_gap_eV": 0.32, "growth_for_these_energies": {"chemical_potentials_from_elements_at_0_K_eV": {"H": -1.57}, "in_equilibrium_with": ["the phases into which the crystal would decompose, in its place", "solid ZnO from the Materials Project", "solid Zn(OH)₂ from the Materials Project"]}, "unpaired_electrons": {"+1": 0, "0": 1, "-1": 0}, "capture_of_a_carrier": {"charge_before": 0, "captures": "electron", "zero_phonon_line_eV": 3.34, "relaxation_energy_eV": 0.92, "mean_phonon_energy_meV": 46, "huang_rhys_factor": 20.1, "classical_barrier_to_nonradiative_capture_eV": 1.58, "emission_peak_if_radiative_eV": 2.42, "emission_width_at_300_K_eV": 0.58}}, "ground_state": {"method": "r²SCAN", "program": "our DFT code", "energy_above_hull_meV_per_atom": 213, "magnetic_order": "none"}, "notes_on_the_results": {"notes": ["Aligned by the mean electrostatic potential, HSE06's valence-band top lies 0.97 eV below r²SCAN's, and its conduction-band bottom 0.65 eV above r²SCAN's, whose gap is 2.86 eV with the supercell's settings. Unless it is said below, a deep level stays put while those edges move, so its depth changes by that edge's shift.", "The level (+1/0) isn't settled, since if the localised hole comes out too deep, it comes out too near the valence band. The crossing (+1/−1) doesn't depend on that, and lies 0.65 eV above the valence-band top. At the level (0/−1) the hole is localised on a single O (one with 3 Zn neighbours). Its energy is taken from the orbital that it empties, in the distorted cell with that orbital filled, since r²SCAN would spread it out, and moves with the valence-band top from r²SCAN to HSE06.", "At a charge of +1, it has 1 O at 1.00 Å. At a charge of −1, it has 1 O at 0.98 Å. At a charge of 0 the defect has the localised hole. 77% of its orbital is on one O. The O's 3 bonds to Zn, of 1.89 Å, lengthen by 0.09 Å. Farther out, one H at 3.41 Å moves most, by 0.14 Å inwards.", "By these energies the crystal can't form from O₂ at 1000 K and 1 bar (−1.10 eV for O), so, of the growths that its competing phases allow, the one that needs the least of that gas is taken, whether or not it is the best. These energies put the crystal 204 meV per atom above its competing phases of other formulas, so it is taken as level with them, which narrows the chemical potentials' range or fixes them. From H₂ gas at 1000 K and 1 bar, whatever else that would form, H⁺ costs 0.41 eV with the Fermi level at the valence-band top.", "At a charge of 0 the defect can capture an electron from the conduction-band bottom, which frees 3.34 eV. The atoms then move, by 2.0 amu^½ Å in mass-weighted distance, and give 0.92 eV to phonons, so the emission peaks at 2.42 eV. Of that relaxation, 0.33 eV is the correction for the cell's size, mostly for the ions' polarisation beyond it. The motion and its forces are only those within the cell. By the forces that set off that motion, the phonons' mean energy is 46 meV, and so the Huang–Rhys factor is 20. That makes the band 0.48 eV wide at half its height in the cold, and 0.58 eV at 300 K. The two states' parabolas cross 1.6 eV up, which is the classical barrier to capture without light. Any error in HSE06's gap passes into these energies. Stiff modes rule the phonons' mean energy, so the Huang–Rhys factor is a lower bound. The electron is taken from its band's edge, though by this method it first traps itself in this crystal, by at least 2.22 eV, which would lower the zero-phonon line by as much. In our tests in GaN, this method's emission peaks were 0.15 to 0.9 eV too low.", "H is bonded at −1 as it is at +1, so it isn't a hydride there, and the two electrons are on the host. Whether the perfect crystal traps a hole as deeply isn't known.", "These numbers aren't settled, and are only for information. Counted from the valence-band top, the runs put the level (+1/0) at 0.16 eV.", "Steam and hydrogen's other gaseous compounds are counted only as solids at 0 K, so in a crystal that hydrogen reduces easily the true formation energy is higher. With the Fermi level less than 1.91 eV below the conduction-band bottom its energy is below zero, so it would form until it had pushed the Fermi level back. No growth is in equilibrium with so unstable a crystal. Its own atoms' chemical potentials are on average 0.20 eV higher than those that are used, and one element's may be several times that, which would shift the formation energies, but not the levels.", "Only the nearest neighbours are listed, so longer bonds may be left out. HSE06 often makes so wide a gap too narrow, by a few tenths of an eV or, in the widest, by over 2 eV, so levels may lie further from one edge or both than is given, and one just inside the true gap may be missed. The edges' error also passes into the formation energies of charged states, and of those with a shallow or localised carrier.", "The remaining notes are on the crystal's structure and ground state.", "Learned potentials relaxed some other structures of this formula and put them higher, and DFT didn't calculate them, so one may still be lower."]}, "run_times": {"this_property": ["Our DFT code, r²SCAN single point (12 atoms, 5×5×5 k-mesh): 4 s on 4 vCPUs (AMD EPYC).", "Our DFT code, HSE06 single point with band energies, 2 runs (12 atoms, 5×5×5 k-mesh): 24 s (bands at 1 k-point) and 27 s (bands at 2 k-points) on 16 vCPUs.", "Our DFT code, r²SCAN single point with band energies (12 atoms, 250 k-points, bands at 4 k-points): 5 s on 4 vCPUs (AMD EPYC).", "Our DFT code, r²SCAN DFPT Γ-point phonons, permittivity and Born charges with their ground state (12 atoms, 5×5×5 k-mesh, further k-points of its own for the field's response): 15 s on 16 vCPUs (AMD EPYC).", "pydefect, finite-size charge corrections, 23 runs: 2 to 4 s each on 4 vCPUs (AMD EPYC), summing to 75 s.", "Its runs, timed or not, include those on the perfect crystal, and any on an element, but not those behind its hull of competing phases."]}}